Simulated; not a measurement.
{"material": "amorphous Mg₁O₀.₆₁N₀.₂₆ on InGaAs₂", "family": "amorphous insulators on silicon, germanium and other cubic channels", "design": {"channel": "InGaAs2", "host": "Mg", "guest": null, "share": 0.4, "nitrogen": 0.3}, "what": "one periodic stack of amorphous Mg₁O₀.₆₁N₀.₂₆ and InGaAs₂(001), with two interfaces", "formula": "Ga24In24Mg103As40N30O70", "method": "A stack is periodic, with two abrupt interfaces on InGaAs₂(001), and has no native oxide, interlayer, hydrogen or fixed charge. Both of the channel's faces end in Ga and In. The insulator has just enough extra anions to take the electrons of the faces' cut bonds. The channel is an unstrained, ordered cell of eight atoms, and not a random alloy. The insulator was melted and quenched between the faces by the learned potential PET-MAD, with every mass set to 25 u, under restraints that keep the channel whole, its back bonds free of anions, the anions apart and the film unpolarised. Then r²SCAN relaxed it for up to about eight steps at one k-point, with the channel's inner planes held, and lined up the two sides by the potentials at their atoms. The insulator's edges are medians over 6 cells of the glass alone, which PET-MAD quenched and r²SCAN relaxed. They are from PBE0 with 1/ε∞ of exact exchange, in one snapshot of PET-MAD's zero-point and 300 K vibrations. The channel's edges are HSE06's at r²SCAN's lattice, with the valence edge raised as spin–orbit coupling raises r²SCAN's. The code is our DFT code, but for the channel's lattice and spin–orbit shift and the glass's ε∞, which are VASP's.", "check_against_measurements": {"summary": "This method failed its check, against internal photoemission from one group on 12 channels and photoemission from seven groups on silicon. Between channels, a change in the insulator's conduction edge over the channel's valence edge was 0.68 eV off (root mean square), where 0.5 was allowed and predicting no change gives 0.70. A change of insulator was 0.69 eV off for electrons, against 0.64, and 0.87 for holes, against 0.92. Without silica, both were about twice as far off as predicting no change. Against internal photoemission, the conduction edges of insulators other than silica lay 0.5 eV too low on silicon, on average, and 0.5 eV too high on germanium. Barriers for holes were 0.7 eV too high on average, and Al₂O₃'s and HfO₂'s on silicon 0.9 to 2.3 eV too high. Nine of the alloy channels weren't compared, SiGe among them. The channel's gap, which the barrier for electrons subtracts, is unchecked, as are the density, the permittivity and the bonds.", "properties": {}}, "caveats": ["The potential feels no long-range field, and it sets where the ions near the interface end up, and so the interface's dipole. Melting eight pairs again in r²SCAN moved their mean barriers by up to 0.7 eV, and the standard errors leave that out.", "A stack has a gap if r²SCAN gives it over 0.3 eV at its one k-point. The others are averaged in, and the mean is unsound if they are the majority.", "By our own rule, a cell is partly crystallised if its cations' strongest Bragg peak is over half a perfect crystal's. Glassy ones have 0.15 to 0.4 of it, and some lie between.", "The hybrid's gaps of these glasses can miss those of real films by about 2 eV either way. Silica's is 9.9 eV against a measured 8.9 (Afanas'ev and Stesmans, 2000)."], "this_stack": {"electron_barrier_ev": 1.33, "hole_barrier_ev": 1.404, "r2scan_gap_at_one_k_point_ev": 1.272}, "mean_of_all_stacks": {"electron_barrier_ev": 1.502, "hole_barrier_ev": 1.232, "percent_with_a_gap": 80.0}, "partly_crystallised": false, "strongest_bragg_peak_of_the_cations": 0.144, "mean_atom_of_the_channel_faces": {"bonds_to_insulator_anions": 2.062, "bonds_to_insulator_cations": 0.625, "bonds_along_the_face": 0.0, "share_with_under_four_bonds": 0.0}, "largest_force_left_ev_angstrom": 0.365, "quench_ps": 13.8, "structure_from_learned_potential": {"lattice_angstrom": [[11.782, 0.0, 0.0], [0.0, 11.782, 0.0], [0.0, 0.0, 35.542]], "sites_fractional": [["Ga", 0.0071, 0.0037, 0.4158], ["In", 0.2173, 0.2186, 0.42], ["Ga", 0.0337, 0.5125, 0.4156], ["In", 0.2386, 0.7507, 0.4125], ["Ga", 0.5351, 0.0179, 0.4156], ["In", 0.7276, 0.2241, 0.4219], ["Ga", 0.5049, 0.521, 0.4093], ["In", 0.7207, 0.7233, 0.4137], ["As", 0.1202, 0.3685, 0.374], ["As", 0.3909, 0.1323, 0.3778], ["As", 0.1118, 0.879, 0.3712], ["As", 0.3861, 0.6412, 0.3713], ["As", 0.6109, 0.3678, 0.3749], ["As", 0.8879, 0.1362, 0.3764], ["As", 0.6189, 0.8736, 0.3716], ["As", 0.8915, 0.6243, 0.3776], ["Ga", 0.9978, 0.2503, 0.3314], ["In", 0.2571, 0.0058, 0.333], ["Ga", 0.9978, 0.7505, 0.3314], ["In", 0.2527, 0.5, 0.3319], ["Ga", 0.4979, 0.2534, 0.3318], ["In", 0.759, 0.0058, 0.3329], ["Ga", 0.5049, 0.7567, 0.3291], ["In", 0.7496, 0.4951, 0.334], ["As", 0.1151, 0.125, 0.29], ["As", 0.385, 0.375, 0.29], ["As", 0.1151, 0.625, 0.29], ["As", 0.385, 0.875, 0.29], ["As", 0.6151, 0.125, 0.29], ["As", 0.885, 0.375, 0.29], ["As", 0.6151, 0.625, 0.29], ["As", 0.885, 0.875, 0.29], ["Ga", 0.0, 0.0, 0.2486], ["In", 0.25, 0.25, 0.2486], ["Ga", 0.0, 0.5, 0.2486], ["In", 0.25, 0.75, 0.2486], ["Ga", 0.5, 0.0, 0.2486], ["In", 0.75, 0.25, 0.2486], ["Ga", 0.5, 0.5, 0.2486], ["In", 0.75, 0.75, 0.2486], ["As", 0.1151, 0.375, 0.2072], ["As", 0.385, 0.125, 0.2072], ["As", 0.1151, 0.875, 0.2072], ["As", 0.385, 0.625, 0.2072], ["As", 0.6151, 0.375, 0.2072], ["As", 0.885, 0.125, 0.2072], ["As", 0.6151, 0.875, 0.2072], ["As", 0.885, 0.625, 0.2072], ["Ga", 0.0, 0.25, 0.1657], ["In", 0.25, 0.0, 0.1657], ["Ga", 0.0, 0.75, 0.1657], ["In", 0.25, 0.5, 0.1657], ["Ga", 0.5, 0.25, 0.1657], ["In", 0.75, 0.0, 0.1657], ["Ga", 0.5, 0.75, 0.1657], ["In", 0.75, 0.5, 0.1657], ["As", 0.1151, 0.125, 0.1243], ["As", 0.385, 0.375, 0.1243], ["As", 0.1151, 0.625, 0.1243], ["As", 0.385, 0.875, 0.1243], ["As", 0.6151, 0.125, 0.1243], ["As", 0.885, 0.375, 0.1243], ["As", 0.6151, 0.625, 0.1243], ["As", 0.885, 0.875, 0.1243], ["Ga", 0.9998, 0.0012, 0.0838], ["In", 0.2524, 0.2542, 0.0808], ["Ga", 0.9984, 0.5054, 0.0844], ["In", 0.248, 0.7534, 0.0818], ["Ga", 0.4987, 0.9969, 0.0814], ["In", 0.7457, 0.2535, 0.0823], ["Ga", 0.4984, 0.5008, 0.0811], ["In", 0.7524, 0.7445, 0.0818], ["As", 0.1162, 0.3943, 0.0426], ["As", 0.3977, 0.1305, 0.0379], ["As", 0.1247, 0.8969, 0.0411], ["As", 0.3679, 0.616, 0.0384], ["As", 0.6235, 0.3794, 0.0355], ["As", 0.8813, 0.1215, 0.0424], ["As", 0.6082, 0.8584, 0.0385], ["As", 0.8971, 0.6327, 0.0403], ["Ga", 0.9935, 0.2697, 0.0066], ["In", 0.2269, 0.0565, 0.9959], ["Ga", 0.0106, 0.7746, 0.999], ["In", 0.1864, 0.547, 0.9904], ["Ga", 0.5468, 0.2183, 0.9932], ["In", 0.7421, 0.9939, 0.0019], ["Ga", 0.4748, 0.7427, 0.9968], ["In", 0.7986, 0.476, 0.9993], ["Mg", 0.0349, 0.7594, 0.7846], ["O", 0.4395, 0.9495, 0.4504], ["O", 0.561, 0.9938, 0.7396], ["N", 0.8233, 0.0589, 0.7536], ["Mg", 0.0412, 0.0988, 0.5677], ["O", 0.3773, 0.8642, 0.8144], ["Mg", 0.2983, 0.8931, 0.8618], ["N", 0.6493, 0.0758, 0.449], ["O", 0.9183, 0.4032, 0.8884], ["O", 0.0414, 0.4446, 0.5465], ["Mg", 0.937, 0.3156, 0.8374], ["Mg", 0.5198, 0.3519, 0.5492], ["O", 0.4293, 0.465, 0.4527], ["N", 0.9447, 0.2134, 0.5232], ["Mg", 0.1555, 0.6665, 0.4863], ["Mg", 0.5553, 0.7328, 0.6234], ["O", 0.0914, 0.1691, 0.9804], ["Mg", 0.9311, 0.7555, 0.7033], ["O", 0.173, 0.7398, 0.6532], ["Mg", 0.6374, 0.4858, 0.6385], ["Mg", 0.634, 0.5973, 0.924], ["O", 0.1522, 0.1278, 0.7733], ["Mg", 0.5046, 0.2847, 0.6294], ["Mg", 0.1997, 0.086, 0.9107], ["Mg", 0.4222, 0.5661, 0.5026], ["Mg", 0.2879, 0.9849, 0.4716], ["N", 0.9342, 0.6855, 0.8931], ["O", 0.0526, 0.4459, 0.6501], ["O", 0.6949, 0.2282, 0.8998], ["Mg", 0.8907, 0.4741, 0.6462], ["Mg", 0.6448, 0.4146, 0.7862], ["O", 0.4849, 0.7162, 0.5003], ["O", 0.2236, 0.5405, 0.6007], ["O", 0.9131, 0.3114, 0.7521], ["Mg", 0.766, 0.2401, 0.5056], ["O", 0.4191, 0.2636, 0.8701], ["Mg", 0.7352, 0.1573, 0.5735], ["O", 0.8309, 0.2587, 0.6014], ["Mg", 0.3816, 0.474, 0.6087], ["Mg", 0.0991, 0.0919, 0.6463], ["Mg", 0.2604, 0.4649, 0.4587], ["Mg", 0.3044, 0.7782, 0.7737], ["N", 0.9314, 0.1395, 0.8268], ["Mg", 0.3072, 0.2169, 0.5948], ["O", 0.2585, 0.5557, 0.5056], ["Mg", 0.3017, 0.2391, 0.5139], ["Mg", 0.8521, 0.9871, 0.8056], ["Mg", 0.7468, 0.3723, 0.8736], ["Mg", 0.7707, 0.353, 0.7241], ["N", 0.0982, 0.9772, 0.5309], ["Mg", 0.9474, 0.32, 0.5693], ["Mg", 0.4084, 0.3943, 0.8333], ["Mg", 0.3668, 0.9551, 0.6313], ["Mg", 0.6654, 0.0593, 0.9085], ["Mg", 0.0796, 0.0441, 0.8239], ["Mg", 0.2614, 0.9573, 0.5497], ["Mg", 0.2324, 0.8246, 0.9483], ["N", 0.7876, 0.9318, 0.8893], ["O", 0.8566, 0.3516, 0.6795], ["Mg", 0.8979, 0.0353, 0.7013], ["Mg", 0.8784, 0.4556, 0.7827], ["Mg", 0.0431, 0.3474, 0.4979], ["O", 0.9929, 0.8928, 0.8164], ["O", 0.1411, 0.5552, 0.869], ["O", 0.1431, 0.0748, 0.4445], ["Mg", 0.7637, 0.7134, 0.782], ["O", 0.215, 0.8195, 0.4665], ["O", 0.532, 0.8775, 0.6611], ["Mg", 0.5932, 0.4225, 0.4705], ["O", 0.4456, 0.083, 0.8033], ["Mg", 0.7681, 0.2464, 0.6508], ["N", 0.3375, 0.347, 0.5565], ["N", 0.774, 0.3643, 0.8192], ["O", 0.9488, 0.899, 0.6752], ["N", 0.9886, 0.7163, 0.595], ["N", 0.8988, 0.3473, 0.9709], ["O", 0.7733, 0.5316, 0.6092], ["Mg", 0.4562, 0.6228, 0.6869], ["O", 0.0147, 0.445, 0.8126], ["Mg", 0.9961, 0.0317, 0.9606], ["Mg", 0.4923, 0.1568, 0.7585], ["N", 0.269, 0.7609, 0.8949], ["Mg", 0.8913, 0.7933, 0.8496], ["O", 0.3724, 0.2362, 0.7261], ["Mg", 0.5407, 0.8542, 0.4793], ["Mg", 0.1703, 0.0433, 0.722], ["N", 0.3598, 0.078, 0.5192], ["O", 0.0341, 0.1433, 0.7006], ["O", 0.8852, 0.6223, 0.673], ["Mg", 0.5351, 0.0883, 0.4953], ["Mg", 0.3029, 0.3881, 0.6974], ["O", 0.9891, 0.4585, 0.4611], ["O", 0.7422, 0.8177, 0.6297], ["N", 0.6136, 0.1995, 0.5357], ["Mg", 0.6802, 0.7969, 0.6795], ["Mg", 0.5008, 0.0682, 0.5637], ["O", 0.5715, 0.7084, 0.8849], ["Mg", 0.8964, 0.5371, 0.9225], ["N", 0.3302, 0.3253, 0.6453], ["O", 0.5191, 0.9937, 0.8911], ["N", 0.2391, 0.0551, 0.8536], ["O", 0.3316, 0.1101, 0.9459], ["Mg", 0.8791, 0.0788, 0.8782], ["O", 0.5099, 0.4972, 0.8035], ["Mg", 0.437, 0.477, 0.9712], ["Mg", 0.6836, 0.5626, 0.5618], ["Mg", 0.0892, 0.6062, 0.6297], ["O", 0.7056, 0.7975, 0.4683], ["N", 0.2789, 0.4472, 0.9534], ["Mg", 0.6447, 0.8533, 0.8654], ["O", 0.0173, 0.7268, 0.5086], ["O", 0.9968, 0.993, 0.6091], ["O", 0.3759, 0.5246, 0.8671], ["Mg", 0.1709, 0.3713, 0.6234], ["Mg", 0.974, 0.5622, 0.8506], ["N", 0.2483, 0.0163, 0.6709], ["O", 0.1638, 0.4018, 0.729], ["O", 0.6212, 0.3328, 0.6669], ["O", 0.7056, 0.0147, 0.596], ["Mg", 0.3471, 0.1618, 0.6714], ["N", 0.7406, 0.3455, 0.4639], ["Mg", 0.0158, 0.0842, 0.492], ["N", 0.6332, 0.2617, 0.7496], ["O", 0.2045, 0.3113, 0.473], ["Mg", 0.1529, 0.571, 0.7429], ["Mg", 0.5449, 0.3124, 0.9046], ["Mg", 0.6398, 0.6459, 0.4939], ["O", 0.1642, 0.5922, 0.4339], ["O", 0.5658, 0.4945, 0.5196], ["O", 0.1737, 0.2642, 0.9032], ["O", 0.625, 0.584, 0.4389], ["Mg", 0.6861, 0.1145, 0.7221], ["Mg", 0.2911, 0.0145, 0.7944], ["Mg", 0.457, 0.8833, 0.7106], ["N", 0.1137, 0.6978, 0.9664], ["O", 0.0731, 0.7156, 0.7328], ["Mg", 0.5347, 0.5681, 0.8552], ["Mg", 0.2914, 0.7082, 0.6131], ["Mg", 0.8372, 0.9579, 0.6295], ["O", 0.925, 0.1415, 0.9256], ["Mg", 0.7751, 0.9575, 0.4773], ["Mg", 0.2117, 0.4717, 0.5502], ["N", 0.4578, 0.1132, 0.6213], ["Mg", 0.4063, 0.5735, 0.7633], ["Mg", 0.2311, 0.2767, 0.7628], ["N", 0.6375, 0.1037, 0.9668], ["N", 0.7675, 0.7691, 0.7281], ["O", 0.8307, 0.8859, 0.5314], ["O", 0.5668, 0.9363, 0.5285], ["N", 0.3858, 0.7315, 0.7258], ["Mg", 0.8503, 0.7507, 0.5002], ["Mg", 0.7886, 0.224, 0.9469], ["Mg", 0.0527, 0.8429, 0.6333], ["O", 0.6096, 0.7216, 0.5715], ["Mg", 0.4304, 0.7283, 0.916], ["O", 0.4252, 0.6265, 0.6325], ["Mg", 0.1708, 0.4781, 0.8174], ["N", 0.6922, 0.8626, 0.8084], ["O", 0.7474, 0.5038, 0.7497], ["O", 0.4294, 0.4803, 0.717], ["O", 0.1306, 0.2074, 0.6032], ["N", 0.2429, 0.6184, 0.7914], ["O", 0.5422, 0.422, 0.5991], ["Mg", 0.2131, 0.7993, 0.7036], ["Mg", 0.9841, 0.858, 0.5574], ["Mg", 0.1048, 0.686, 0.9057], ["Mg", 0.0122, 0.2911, 0.924], ["Mg", 0.6048, 0.02, 0.6394], ["O", 0.2284, 0.9134, 0.7519], ["Mg", 0.2767, 0.6506, 0.8491], ["Mg", 0.4743, 0.7981, 0.5491], ["Mg", 0.2512, 0.4735, 0.8999], ["Mg", 0.6971, 0.8743, 0.5641], ["O", 0.2634, 0.3401, 0.8129], ["Mg", 0.5256, 0.9312, 0.7964], ["O", 0.7687, 0.5786, 0.9522], ["Mg", 0.4351, 0.1005, 0.8576], ["O", 0.1456, 0.9678, 0.9462], ["O", 0.9063, 0.6678, 0.8082], ["Mg", 0.5241, 0.3431, 0.7125], ["Mg", 0.2479, 0.2327, 0.8545], ["Mg", 0.7159, 0.9127, 0.7525], ["Mg", 0.0658, 0.8727, 0.4862], ["Mg", 0.8603, 0.8129, 0.9254], ["Mg", 0.7522, 0.6072, 0.7073], ["O", 0.4815, 0.3158, 0.9563], ["N", 0.351, 0.8519, 0.5853], ["Mg", 0.9603, 0.604, 0.5477], ["N", 0.9374, 0.9578, 0.4592], ["O", 0.9058, 0.885, 0.9741], ["O", 0.6133, 0.4624, 0.8907], ["Mg", 0.9827, 0.1624, 0.7609], ["Mg", 0.8347, 0.4795, 0.4774], ["Mg", 0.3082, 0.2787, 0.9436], ["O", 0.6231, 0.6298, 0.6713], ["N", 0.7971, 0.5961, 0.5173], ["Mg", 0.78, 0.2165, 0.7884], ["Mg", 0.4598, 0.0021, 0.9445], ["Mg", 0.8379, 0.6859, 0.6221], ["Mg", 0.0132, 0.3347, 0.7012], ["O", 0.7482, 0.0827, 0.6709], ["O", 0.5036, 0.6299, 0.9583], ["O", 0.4057, 0.8445, 0.9614]]}, "structure_after_r2scan": {"lattice_angstrom": [[11.782, 0.0, 0.0], [0.0, 11.782, 0.0], [0.0, 0.0, 35.542]], "sites_fractional": [["Ga", 0.0075, 0.9992, 0.4156], ["In", 0.2117, 0.2148, 0.4198], ["Ga", 0.0307, 0.5093, 0.4148], ["In", 0.2432, 0.7445, 0.4135], ["Ga", 0.5269, 0.0106, 0.4147], ["In", 0.7197, 0.2164, 0.4208], ["Ga", 0.5171, 0.5013, 0.4135], ["In", 0.7189, 0.7251, 0.4112], ["As", 0.1185, 0.3655, 0.3734], ["As", 0.3879, 0.133, 0.3779], ["As", 0.1142, 0.873, 0.3718], ["As", 0.3938, 0.6303, 0.3748], ["As", 0.6136, 0.3601, 0.3732], ["As", 0.8887, 0.1332, 0.3769], ["As", 0.6163, 0.8737, 0.3697], ["As", 0.892, 0.6261, 0.3768], ["Ga", 0.9959, 0.2482, 0.3313], ["In", 0.2556, 0.0038, 0.3336], ["Ga", 0.9988, 0.7499, 0.3313], ["In", 0.2547, 0.5008, 0.3334], ["Ga", 0.4958, 0.2508, 0.3311], ["In", 0.7592, 0.0056, 0.333], ["Ga", 0.5006, 0.7515, 0.33], ["In", 0.7506, 0.4955, 0.3343], ["As", 0.1151, 0.125, 0.29], ["As", 0.385, 0.375, 0.29], ["As", 0.1151, 0.625, 0.29], ["As", 0.385, 0.875, 0.29], ["As", 0.6151, 0.125, 0.29], ["As", 0.885, 0.375, 0.29], ["As", 0.6151, 0.625, 0.29], ["As", 0.885, 0.875, 0.29], ["Ga", 0.0, 0.0, 0.2486], ["In", 0.25, 0.25, 0.2486], ["Ga", 0.0, 0.5, 0.2486], ["In", 0.25, 0.75, 0.2486], ["Ga", 0.5, 0.0, 0.2486], ["In", 0.75, 0.25, 0.2486], ["Ga", 0.5, 0.5, 0.2486], ["In", 0.75, 0.75, 0.2486], ["As", 0.1151, 0.375, 0.2072], ["As", 0.385, 0.125, 0.2072], ["As", 0.1151, 0.875, 0.2072], ["As", 0.385, 0.625, 0.2072], ["As", 0.6151, 0.375, 0.2072], ["As", 0.885, 0.125, 0.2072], ["As", 0.6151, 0.875, 0.2072], ["As", 0.885, 0.625, 0.2072], ["Ga", 0.0, 0.25, 0.1657], ["In", 0.25, 0.0, 0.1657], ["Ga", 0.0, 0.75, 0.1657], ["In", 0.25, 0.5, 0.1657], ["Ga", 0.5, 0.25, 0.1657], ["In", 0.75, 0.0, 0.1657], ["Ga", 0.5, 0.75, 0.1657], ["In", 0.75, 0.5, 0.1657], ["As", 0.1151, 0.125, 0.1243], ["As", 0.385, 0.375, 0.1243], ["As", 0.1151, 0.625, 0.1243], ["As", 0.385, 0.875, 0.1243], ["As", 0.6151, 0.125, 0.1243], ["As", 0.885, 0.375, 0.1243], ["As", 0.6151, 0.625, 0.1243], ["As", 0.885, 0.875, 0.1243], ["Ga", 0.9995, 0.0003, 0.0839], ["In", 0.2525, 0.2539, 0.0809], ["Ga", 0.9977, 0.5053, 0.084], ["In", 0.2473, 0.7539, 0.0822], ["Ga", 0.4981, 0.9971, 0.0809], ["In", 0.7452, 0.2542, 0.0821], ["Ga", 0.4989, 0.4995, 0.0806], ["In", 0.7508, 0.7454, 0.0814], ["As", 0.1133, 0.3898, 0.0427], ["As", 0.3952, 0.1293, 0.0375], ["As", 0.1204, 0.8919, 0.0411], ["As", 0.364, 0.6131, 0.0393], ["As", 0.6234, 0.3787, 0.0346], ["As", 0.8794, 0.1184, 0.0428], ["As", 0.6041, 0.8562, 0.0378], ["As", 0.8938, 0.6308, 0.0397], ["Ga", 0.9908, 0.2636, 0.0065], ["In", 0.2225, 0.0497, 0.9966], ["Ga", 0.0045, 0.7705, 0.9985], ["In", 0.1832, 0.5435, 0.9913], ["Ga", 0.5455, 0.2158, 0.9931], ["In", 0.7403, 0.9915, 0.0022], ["Ga", 0.4698, 0.7378, 0.9969], ["In", 0.8005, 0.473, 0.9971], ["Mg", 0.0307, 0.7966, 0.7799], ["O", 0.4278, 0.9286, 0.4449], ["O", 0.5437, 0.0001, 0.7366], ["N", 0.8079, 0.0609, 0.7525], ["Mg", 0.0291, 0.0926, 0.5705], ["O", 0.3574, 0.8596, 0.8144], ["Mg", 0.2793, 0.8865, 0.8624], ["N", 0.639, 0.0673, 0.449], ["O", 0.9113, 0.3963, 0.8877], ["O", 0.0267, 0.4414, 0.5457], ["Mg", 0.9303, 0.3281, 0.8351], ["Mg", 0.4898, 0.3542, 0.5543], ["O", 0.4324, 0.45, 0.4554], ["N", 0.941, 0.211, 0.5222], ["Mg", 0.1458, 0.6578, 0.4857], ["Mg", 0.5265, 0.7368, 0.6239], ["O", 0.0905, 0.1638, 0.9805], ["Mg", 0.9192, 0.7496, 0.7048], ["O", 0.1548, 0.7371, 0.6494], ["Mg", 0.617, 0.4908, 0.6392], ["Mg", 0.6297, 0.593, 0.9236], ["O", 0.1373, 0.1222, 0.7739], ["Mg", 0.4824, 0.2859, 0.6347], ["Mg", 0.1901, 0.0839, 0.9124], ["Mg", 0.4162, 0.5584, 0.5023], ["Mg", 0.2836, 0.9762, 0.4682], ["N", 0.9322, 0.6915, 0.891], ["O", 0.037, 0.4448, 0.6451], ["O", 0.6962, 0.218, 0.8979], ["Mg", 0.8762, 0.4776, 0.6467], ["Mg", 0.6348, 0.4191, 0.7855], ["O", 0.4817, 0.7074, 0.4989], ["O", 0.2149, 0.5517, 0.5963], ["O", 0.8963, 0.3104, 0.7504], ["Mg", 0.773, 0.2326, 0.503], ["O", 0.4174, 0.2531, 0.8686], ["Mg", 0.6847, 0.1708, 0.5713], ["O", 0.8026, 0.2523, 0.5969], ["Mg", 0.357, 0.4768, 0.6134], ["Mg", 0.0863, 0.0703, 0.6509], ["Mg", 0.2596, 0.4569, 0.458], ["Mg", 0.2813, 0.7697, 0.7749], ["N", 0.9144, 0.1517, 0.8253], ["Mg", 0.2972, 0.2093, 0.5975], ["O", 0.2522, 0.5479, 0.5049], ["Mg", 0.2861, 0.2269, 0.5144], ["Mg", 0.8313, 0.9953, 0.8059], ["Mg", 0.7411, 0.3692, 0.8729], ["Mg", 0.7521, 0.3536, 0.7205], ["N", 0.0808, 0.969, 0.5329], ["Mg", 0.9193, 0.3226, 0.5658], ["Mg", 0.4, 0.3843, 0.8327], ["Mg", 0.3546, 0.9541, 0.6334], ["Mg", 0.6581, 0.0515, 0.9094], ["Mg", 0.0622, 0.0538, 0.8249], ["Mg", 0.2443, 0.9503, 0.5472], ["Mg", 0.2266, 0.8187, 0.9491], ["N", 0.7799, 0.9329, 0.8876], ["O", 0.8469, 0.3456, 0.6771], ["Mg", 0.8855, 0.0245, 0.7019], ["Mg", 0.8645, 0.4575, 0.7787], ["Mg", 0.034, 0.3459, 0.4964], ["O", 0.9751, 0.9111, 0.8171], ["O", 0.1307, 0.547, 0.8705], ["O", 0.1413, 0.0685, 0.4435], ["Mg", 0.7562, 0.7304, 0.7826], ["O", 0.2064, 0.8131, 0.4673], ["O", 0.5125, 0.8812, 0.6593], ["Mg", 0.5812, 0.3651, 0.4861], ["O", 0.4264, 0.0753, 0.8024], ["Mg", 0.7537, 0.2479, 0.6483], ["N", 0.3132, 0.3343, 0.5579], ["N", 0.7671, 0.3761, 0.818], ["O", 0.9761, 0.8959, 0.6842], ["N", 0.9673, 0.7095, 0.5935], ["N", 0.8957, 0.3391, 0.9709], ["O", 0.7536, 0.5289, 0.6093], ["Mg", 0.4374, 0.632, 0.689], ["O", 0.0092, 0.4637, 0.8058], ["Mg", 0.9921, 0.0276, 0.9604], ["Mg", 0.4798, 0.1542, 0.7592], ["N", 0.2631, 0.7536, 0.8957], ["Mg", 0.8884, 0.808, 0.85], ["O", 0.361, 0.2416, 0.7281], ["Mg", 0.5351, 0.8471, 0.4768], ["Mg", 0.1431, 0.0194, 0.7259], ["N", 0.3483, 0.0658, 0.5167], ["O", 0.0217, 0.1356, 0.7016], ["O", 0.8635, 0.6237, 0.6728], ["Mg", 0.5284, 0.0888, 0.4965], ["Mg", 0.2843, 0.3936, 0.6995], ["O", 0.9783, 0.4568, 0.4595], ["O", 0.7447, 0.8343, 0.6317], ["N", 0.596, 0.2267, 0.5271], ["Mg", 0.6642, 0.8073, 0.6783], ["Mg", 0.4628, 0.0332, 0.5639], ["O", 0.564, 0.7025, 0.884], ["Mg", 0.8926, 0.5401, 0.9172], ["N", 0.3092, 0.3234, 0.6483], ["O", 0.5117, 0.987, 0.8919], ["N", 0.2249, 0.0512, 0.8552], ["O", 0.3242, 0.1061, 0.9465], ["Mg", 0.8595, 0.0942, 0.8774], ["O", 0.4976, 0.4927, 0.8038], ["Mg", 0.4345, 0.4728, 0.9689], ["Mg", 0.6716, 0.5641, 0.5606], ["Mg", 0.0777, 0.6008, 0.6243], ["O", 0.6999, 0.7942, 0.4662], ["N", 0.2745, 0.4424, 0.9548], ["Mg", 0.6338, 0.8527, 0.8644], ["O", 0.0053, 0.7198, 0.5074], ["O", 0.9752, 0.9896, 0.6125], ["O", 0.3646, 0.5091, 0.8681], ["Mg", 0.1494, 0.3481, 0.6249], ["Mg", 0.9736, 0.5866, 0.8439], ["N", 0.2545, 0.0012, 0.6805], ["O", 0.1442, 0.3934, 0.7301], ["O", 0.6084, 0.3345, 0.6695], ["O", 0.6714, 0.0211, 0.5917], ["Mg", 0.3257, 0.1612, 0.677], ["N", 0.7327, 0.3391, 0.4624], ["Mg", 0.0088, 0.0783, 0.493], ["N", 0.6204, 0.2632, 0.7505], ["O", 0.1967, 0.306, 0.4726], ["Mg", 0.1156, 0.5543, 0.7537], ["Mg", 0.5405, 0.3022, 0.904], ["Mg", 0.6315, 0.6303, 0.4895], ["O", 0.1623, 0.5858, 0.4334], ["O", 0.5523, 0.4884, 0.5237], ["O", 0.1717, 0.2695, 0.9038], ["O", 0.6331, 0.5852, 0.4355], ["Mg", 0.6731, 0.1191, 0.7207], ["Mg", 0.2691, 0.0074, 0.797], ["Mg", 0.4203, 0.8995, 0.7073], ["N", 0.1083, 0.6924, 0.9666], ["O", 0.0566, 0.6983, 0.7337], ["Mg", 0.5238, 0.5582, 0.8563], ["Mg", 0.2757, 0.7119, 0.611], ["Mg", 0.8098, 0.9833, 0.6233], ["O", 0.923, 0.1379, 0.9252], ["Mg", 0.7679, 0.9528, 0.4738], ["Mg", 0.1992, 0.4657, 0.5497], ["N", 0.4397, 0.1146, 0.6209], ["Mg", 0.3886, 0.5677, 0.7655], ["Mg", 0.2174, 0.2689, 0.7632], ["N", 0.6375, 0.1026, 0.9668], ["N", 0.7534, 0.7781, 0.7271], ["O", 0.8169, 0.8809, 0.5305], ["O", 0.5539, 0.931, 0.5264], ["N", 0.3607, 0.7433, 0.7251], ["Mg", 0.8367, 0.7449, 0.4993], ["Mg", 0.7847, 0.2182, 0.9473], ["Mg", 0.022, 0.8318, 0.634], ["O", 0.5987, 0.7238, 0.5744], ["Mg", 0.4258, 0.7276, 0.9162], ["O", 0.4026, 0.63, 0.6346], ["Mg", 0.1662, 0.4694, 0.821], ["N", 0.6713, 0.8712, 0.8072], ["O", 0.7322, 0.5024, 0.7462], ["O", 0.4144, 0.4851, 0.7174], ["O", 0.1271, 0.1826, 0.6085], ["N", 0.2372, 0.6068, 0.7939], ["O", 0.5141, 0.4194, 0.6038], ["Mg", 0.1888, 0.7757, 0.7022], ["Mg", 0.9672, 0.8491, 0.5565], ["Mg", 0.1004, 0.6805, 0.9066], ["Mg", 0.0042, 0.2905, 0.9231], ["Mg", 0.5843, 0.0232, 0.6386], ["O", 0.1707, 0.8933, 0.7632], ["Mg", 0.2711, 0.6403, 0.8511], ["Mg", 0.4668, 0.7897, 0.547], ["Mg", 0.2375, 0.4556, 0.9011], ["Mg", 0.682, 0.8751, 0.562], ["O", 0.2518, 0.3303, 0.8138], ["Mg", 0.5035, 0.9232, 0.7947], ["O", 0.7688, 0.5741, 0.9496], ["Mg", 0.4276, 0.0899, 0.8571], ["O", 0.1406, 0.9614, 0.9467], ["O", 0.9015, 0.6923, 0.8061], ["Mg", 0.5075, 0.3464, 0.7155], ["Mg", 0.2448, 0.2258, 0.856], ["Mg", 0.695, 0.9201, 0.7517], ["Mg", 0.0565, 0.866, 0.4863], ["Mg", 0.8545, 0.8153, 0.9244], ["Mg", 0.7308, 0.6158, 0.7072], ["O", 0.4779, 0.3096, 0.9558], ["N", 0.3502, 0.8601, 0.5842], ["Mg", 0.9453, 0.598, 0.5459], ["N", 0.9326, 0.9549, 0.4583], ["O", 0.9004, 0.8826, 0.9736], ["O", 0.6063, 0.4547, 0.8917], ["Mg", 0.966, 0.1606, 0.7605], ["Mg", 0.8195, 0.4789, 0.4726], ["Mg", 0.3018, 0.2737, 0.9474], ["O", 0.6045, 0.6403, 0.6702], ["N", 0.7846, 0.5893, 0.5157], ["Mg", 0.7696, 0.2255, 0.7877], ["Mg", 0.451, 0.9979, 0.9453], ["Mg", 0.8158, 0.6873, 0.6213], ["Mg", 0.9973, 0.3255, 0.7021], ["O", 0.7353, 0.0829, 0.668], ["O", 0.5, 0.6269, 0.958], ["O", 0.4001, 0.8403, 0.9619]]}, "definitions": "The barrier for holes is the channel's valence edge less the insulator's, and that for electrons is the insulator's conduction edge less the channel's. By our own rule, the glass's valence edge passes over one filled level for every 20 anions, which in oxides usually puts it 0.2 to 0.7 eV under the highest, and with nitrogen can put it further. Its conduction edge passes over up to as many empty levels that are spread over fewer than ten atoms.", "run_times": ["r²SCAN and HSE06 on the channel's crystal in our DFT code (8 atoms): 279 s on 16 vCPUs (AMD EPYC).", "melt, quench and vibrations of the glass with PET-MAD, 6 runs (140 atoms): 3,152 to 3,461 s each on 4 vCPUs (AMD EPYC).", "r²SCAN relaxation of the glass in our DFT code, 6 runs (140 atoms): 93 to 361 s each on 16 vCPUs (AMD EPYC).", "levels of the glass in our DFT code, once with HSE06 and twice with dielectric-dependent PBE0, 6 runs (140 atoms): 344 to 725 s each on 16 vCPUs (AMD EPYC, Intel Xeon).", "melt and quench of the insulator on the channel with PET-MAD, 10 runs (291 atoms): 701 to 1,598 s each on 16 vCPUs (AMD EPYC, Intel Xeon).", "r²SCAN relaxation of the stack in our DFT code, 10 runs (291 atoms): 402 to 1,300 s each on 16 vCPUs (Intel Xeon)."]}